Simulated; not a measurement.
{"formula": "BaPb2IF5", "space_group": "P4/nmm", "property": "band gap under pressure", "method": {"name": "r²SCAN, from cells of slightly less and more volume with the shape and atoms relaxed, at 0 K", "program": "dft", "known_error": "In our tests of r²SCAN on nine mostly stiff crystals without moments, the gap's dE/d ln V was on average 1.0 eV from the measured one and its dE/dP 7 meV per GPa, though a soft crystal's error per GPa can be many times that."}, "notes": ["The slopes leave out spin–orbit coupling, which can change them.", "The remaining notes are on the crystal's structure and ground state.", "Without spin–orbit coupling, the gap in r²SCAN of a halide of Tl or Pb is typically about 10% too narrow.", "With spin–orbit coupling a gap in r²SCAN is usually too narrow, so it needn't be nearer the real one than the gap without."], "caution": "Some of these results are doubtful; see the notes after them.", "values": {"gap_slope_with_pressure_meV_per_GPa": 68.6, "gap_slope_with_log_volume_eV": -2.63, "least_direct_gap_slope_with_log_volume_eV": null, "hydrostatic_bulk_modulus_GPa": 38.4}, "structure": {"origin_choice": 2, "cell": {"a": 6.05, "c": 10.006}, "sites": [["Ba", "2a", 0.75, 0.25, 0], ["Pb", "2c", 0.25, 0.25, 0.2629], ["Pb", "2c", 0.25, 0.25, 0.6961], ["I", "2b", 0.75, 0.25, 0.5], ["F", "2c", 0.25, 0.25, 0.0344], ["F", "8j", 0.0141, 0.0141, 0.8222]], "relaxed_in": "r²SCAN", "starting_structure": "a calculated one from the Materials Project"}, "ground_state": {"method": "r²SCAN", "program": "dft", "energy_above_hull_meV_per_atom": 0, "band_gap_eV": 3.42, "band_gap_with_spin_orbit_eV": 2.95, "magnetic_order": "none"}, "notes_on_the_results": {"notes": ["With 2% less and more volume (steps of 0.02 in ln V), and the shape and atoms relaxed, the pressure changes by +0.81 and −0.73 GPa, which is a bulk modulus of 38.4 GPa. Each 1% of volume changes a by 0.22% and c by 0.55%.", "The r²SCAN gap changes by +51 meV when squeezed and by −54 meV when stretched, so dE/d ln V is −2.63 eV and dE/dP is 68.6 meV per GPa.", "The least direct gap changes by −36 meV when squeezed and by −45 meV when stretched. Those make no single slope. The squeezed side alone gives a dE/d ln V of 1.80 eV and the stretched side −2.24, and neither counts as a result."]}, "run_times": {"this_property": ["r²SCAN relaxation in a fixed cell, 7 runs (18 atoms, 100 k-points): from 9 s (1 step) to 19 s (4 steps) on 16 vCPUs (AMD EPYC), summing to 93 s.", "r²SCAN single point with band energies, 3 runs (18 atoms, 36 k-points, bands at 47 k-points): 10 to 12 s each on 16 vCPUs (AMD EPYC), summing to 34 s.", "Together these used 34 vCPU-minutes."]}}